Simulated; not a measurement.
{"formula": "Sc8CoCu2", "space_group": "C2/m", "property": "magnetocrystalline anisotropy and orbital moments", "method": {"name": "r²SCAN with spin–orbit coupling, in the projected form, by second variation, summed by tetrahedra", "program": "dft", "known_error": "On 20 ferromagnetic metals in our tests, given their measured structures and orders, it had the measured easy direction for 16 and the anisotropy constant within a factor of two for 10, but another order can reverse its sign. r²SCAN has no unique form for spins that can tilt. On 60 random magnets with small cells, in the DFT code but with smearing, older PAW data and coarser k-meshes, the spin–orbit part in its multicollinear form, which we trust less, differed from the projected form's by a median of 21%, and had the other sign for 6. In the projected form, second variation came within 10% of self-consistent runs for 56 of the 58 of those that had both."}, "notes": ["The anisotropy is for 0 K, and includes the dipolar energy. We haven't tested the orbital moments against measurements.", "An element's sites are numbered as they come in the structure.", "The remaining notes are on the crystal's structure and ground state.", "r²SCAN puts the magnetic metals Cr, Fe and Co too low in energy beside many of their compounds, so one that has been made can seem unstable, most of all where that element is among its competing phases.", "r²SCAN can give a metal moments that are too large, or that the real one lacks, and can choose the wrong order."], "structure": {"cell": {"a": 15.764, "b": 4.738, "c": 6.216, "beta": 108.69}, "sites": [["Sc", "4i", 0.0935, 0, 0.442], ["Sc", "4i", 0.1663, 0, 0.9716], ["Sc", "4i", 0.3041, 0, 0.6929], ["Sc", "4i", 0.47, 0, 0.2084], ["Co", "2a", 0, 0, 0], ["Cu", "4i", 0.3173, 0, 0.2922]], "relaxed_in": "r²SCAN", "starting_structure": "a calculated one from the Alexandria database"}, "values": {"anisotropy_constant_MJ_per_m3": 0.0043, "anisotropy_energy_meV_per_magnetic_atom": 0.0059, "easy_axis": "[0.13 0 1]", "hard_axis": "a", "direction_is_clear_of_the_k_point_error": true, "orbital_moments_μB": {"spins along [0.13 0 1]": {"Sc1": -0.003, "Sc2": -0.002, "Sc4": -0.003, "Co": 0.044}, "spins along b": {"Sc1": 0.001, "Sc2": -0.003, "Sc4": 0.001, "Co": 0.044}}}, "ground_state": {"method": "r²SCAN", "program": "dft", "energy_above_hull_meV_per_atom": 2, "magnetic_order": "ferromagnetic"}, "notes_on_the_results": {"notes": ["Spin–orbit coupling is added to the collinear state by second variation. In r²SCAN the spin moments within atomic spheres are Sc1 0.06, Sc2 −0.08, Co 1.20 μB.", "The easiest direction is [0.13 0 1]. Spins along b cost 0.0059 meV per magnetic atom more, and along a, the hardest, 0.0213. The barrier between the first two is K = 0.0043 MJ/m³, to within about 0.0002 from the k-points and how they are summed.", "In meV per magnetic atom, the energy along b less that along [0.13 0 1] is made of +0.0056 from spin–orbit coupling in second variation with smearing, −0.0001 from removing the smearing and +0.0004 from the dipolar fields between the atoms (without a sample's shape). Half the change in each element's spin–orbit energy is Sc −0.0002, Co +0.0013, Cu +0.0046. That splits what two elements cause together equally between them, and would add up to the first part if second order were exact.", "Orbital moments are means over a site's atoms, projected on orthogonalised (Löwdin) atomic orbitals, in second variation, and positive where parallel to the atom's spin.", "The dipolar part is summed over the spin density of the run without spin–orbit coupling. It leaves out each atom's field on itself, taking an atom to be all the points that lie nearest to it. With touching spheres as the atoms, it would be −0.0005 meV per magnetic atom, in place of +0.0004.", "In its projected form, r²SCAN sees the spin density only along the direction that is being tested, so a tilt of the spins away from that direction has no exchange field.", "The finest k-mesh has 1,800 points. The directions' energies are summed on it by tetrahedra, which have no smearing but converge more slowly with the k-mesh. The density, the spin and orbital moments and the elements' shares have a Gaussian smearing of 0.1 eV. The PAW data and the cutoff, of 561 eV, are the defaults of the DFT code."]}, "run_times": {"this_property": ["r²SCAN single point (11 atoms, 225 k-points, spin-polarised): 54 s on 8 vCPUs (Intel Xeon).", "NumPy and SciPy, dipolar sum over the spin density: 6 s on 8 vCPUs (Intel Xeon).", "r²SCAN single point with force-theorem magnetic anisotropy, continued from the converged state (11 atoms, 225 k-points, 1,800-point k-mesh for the non-self-consistent bands, spin-polarised): 5.2 min on 8 vCPUs (Intel Xeon).", "Together these used 50 vCPU-minutes."]}}